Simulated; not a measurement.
{"formula": "Na3Gd(CO3)3", "space_group": "Ama2", "property": "orbital make-up of the electronic states", "method": {"name": "r²SCAN, with Löwdin's projections of the states", "program": "our DFT code", "known_error": "In our tests on 61 crystals, our DFT code and VASP agreed within 0.05 eV on a centre and 1 point on a share nine times in ten, but another choice of orbitals often changes a share by 10 to 60% of itself, and typically moves a centre by 0.1 eV, or by 0.3 for an early metal's d and 0.7 for a metal's p."}, "notes": ["Our DFT code projects the states on free atoms' orbitals, made orthogonal by Löwdin's method, and our own script averages over energy, so counts and shares are approximate.", "A shell's centre is the mean energy of the middle 80% of its filled states, over all its element's atoms, and its marks are the means around their 10% and 90% points. Its count includes its share of the bonds, so a formally empty shell has one too.", "What a shell has below the lowest energy that is counted, as in the 2s bands of N, O and F, is left out, so its count can be short.", "r²SCAN puts Gd's filled 4f states about 3 eV too high, and its empty ones too low.", "Energies are from the valence-band top, and states are counted down to −12 eV. A shell may have gaps between its marks, so its centre is a mean and needn't be a level. Weight in a distant band can pull a mark far out, and the centre too.", "The shares of the highest filled and the lowest empty state are means over any states that are degenerate with them. Those within 0.3 eV can differ, since a flatter band nearby can outweigh that state.", "The rest of the states lies in shells that aren't named, such as most elements' outer s, or in no orbital, as between the atoms. Most metals' empty p shells aren't projected on, so their neighbours' counts and shares take in part of that weight.", "The d shell of Gd is wide enough to take in part of the neighbours' states, so its weight in the filled states can be too high.", "These states are calculated without spin–orbit coupling, which would split Gd 4f.", "The remaining notes are on the crystal's structure and ground state.", "The gap in r²SCAN is typically 20 to 30% too narrow, by our tests.", "r²SCAN can choose the wrong magnetic order, or give one to a crystal that really has none."], "caution": "The crystal's structure or ground state is in some doubt; see the notes after the results.", "structure": {"cell": {"a": 9.917, "b": 10.948, "c": 7.088}, "sites": [["Na", "4a", 0, 0, 0], ["Na", "4b", 0.25, 0.0181, 0.3167], ["Na", "4b", 0.25, 0.2955, 0.4301], ["Gd", "4b", 0.25, 0.2279, 0.9291], ["C", "4b", 0.25, 0.0122, 0.702], ["C", "8c", 0.0013, 0.2947, 0.7563], ["O", "4b", 0.25, 0.0097, 0.8864], ["O", "4b", 0.25, 0.1169, 0.6215], ["O", "4b", 0.25, 0.4128, 0.108], ["O", "8c", 0.0119, 0.1935, 0.8447], ["O", "8c", 0.1093, 0.3589, 0.7303], ["O", "8c", 0.1134, 0.1662, 0.1982]], "relaxed_in": "r²SCAN", "starting_structure": "a measured one from the Crystallography Open Database"}, "values": {"filled_shells": {"Gd 5d": {"electrons_per_atom": 1.2, "centre_eV": -3.73, "lower_mark_eV": -7.2, "upper_mark_eV": -0.7}, "Gd 4f": {"electrons_per_atom": 7.1, "centre_eV": -2.71, "lower_mark_eV": -2.9, "upper_mark_eV": -2.2}, "C 2p": {"electrons_per_atom": 1.4, "centre_eV": -5.85, "lower_mark_eV": -6.4, "upper_mark_eV": -5.3}, "O 2p": {"electrons_per_atom": 4.8, "centre_eV": -3.03, "lower_mark_eV": -6.9, "upper_mark_eV": -0.7}}, "shares_within_0.3_eV_of_the_valence_band_top_percent": {"O 2p": 95, "Gd 4f": 2, "Gd 5d": 2, "the rest": 1}, "shares_within_0.3_eV_of_the_conduction_band_bottom_percent": {"Gd 4f": 98, "O 2p": 1, "the rest": 1}, "shares_of_the_highest_filled_state_percent": {"O 2p": 95, "Gd 4f": 2, "Gd 5d": 1, "the rest": 1}, "shares_of_the_lowest_empty_state_percent": {"Gd 4f": 97, "C 2p": 1, "O 2p": 1, "the rest": 1}, "other_spins_edge_below_the_valence_band_top_eV": 0.12, "other_spins_edge_above_the_conduction_band_bottom_eV": 1.09, "top_and_bottom_have_opposite_spins": true}, "ground_state": {"method": "r²SCAN", "program": "our DFT code", "energy_above_hull_meV_per_atom": 0, "magnetic_order": "ferromagnetic", "kind_of_order_is_decided_in_this_method": false}, "notes_on_the_results": {"notes": ["The remaining notes are on the crystal's structure and ground state.", "The magnetic order is undecided, since the lowest states are too close to rank with confidence.", "The gap depends on the order: in r²SCAN and on the same k-points, another state, with opposed spins and no net moment, has a gap that is 0.06 eV wider."]}, "run_times": {"this_property": ["Our DFT code, r²SCAN single point with density of states (32 atoms, 75 k-points, 600-point k-mesh for the density of states, spin-polarised): 3.7 min on 16 vCPUs (AMD EPYC)."]}}